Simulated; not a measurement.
{"material": "amorphous SiO₂/largely crystalline HfO₂ with an oxide layer of 75% B and 25% Ti", "family": "dipole layers between amorphous silica and largely crystalline hafnia", "design": {"dopant": "B", "codopant": "Ti", "share": 25}, "added_cations_1e14_per_cm2": {"B": 5.44, "Ti": 1.81}, "method": "Learned potentials made this structure. NEP89 quenched the two films, and PET-MAD relaxed them, and then, with every mass set to 25 u, melted the middle of the stack at 5000 K, held it at 3200 K for 4.5 ps, cooled it to 1400 K in 9 ps and then to 100 K, and relaxed it. r²SCAN at 500 eV (PAW, Γ point, dipole correction) then relaxed it for up to 12 steps, towards 0.12 eV/Å. Atoms tagged 0 stayed where the potentials put them, and those tagged 2 moved as one body. The undoped stacks' and crystalline oxides' values were calculated beforehand in the DFT code, with the same PAW files. A threshold shift is the vacuum step of a blank, which is the same stack with a layer of HfO₂, less this stack's.", "check_against_measurements": "This method missed its check: for six elements, differences between mean shifts were 0.32 V off, where 0.25 was allowed and predicting no change gives 0.44. That supports a large change's direction, and not its size. The other quantities are unchecked. No measured shift was compared for B. Measured with Ti alone, in other stacks: about +0.25 V for 1 nm of its oxide (Maeng et al., Applied Physics Letters 96, 082905, 2010).", "limits": "There is no silicon channel, gate metal or fixed charge, and the layer was put at the interface by hand. The potentials have no explicit long-range electrostatics. PET-MAD's energies favour large dipoles more than r²SCAN's do, so it probably exaggerates differences between layers. The slab's free faces can set its gap. The melt's height is fixed by an assumed volume for each oxide, which the added thickness mostly repeats.", "note": "This is one small glass. Its step scatters from glass to glass by 0.6 to 1.2 V, depending on the layer, so only the mean of many is a prediction. A state's shares are as the DFT code divides it among the atoms, and another division would give other shares.", "zero_of_the_shifts": "The blank only adds HfO₂ to HfO₂, which should shift nothing, yet its vacuum step lies 0.26 ± 0.05 V from that of the stack with no layer, for an unknown cause. So the zero of these shifts is unsure by about that much, and those from the blank were mostly more negative than the measured ones. This layer's mean shift is negative from the blank and positive from the stack with no layer, so the calculation doesn't show which way it moves a threshold.", "threshold_shift_of_all_cells_V": {"mean": -0.088, "standard_error": 0.072, "cells": 128, "mean_from_the_stack_with_no_layer": 0.177}, "r2SCAN": {"vacuum_step_hafnia_less_silica_eV": -0.654, "slab_gap_eV": 3.443, "highest_filled_state_shares": {"Si": 0.0, "O": 0.95, "Hf": 0.05, "B": 0.0, "Ti": 0.0}, "lowest_empty_state_shares": {"Si": 0.01, "O": 0.22, "Hf": 0.03, "B": 0.0, "Ti": 0.74}, "threshold_shift_V": -0.874, "largest_force_left_eV_per_angstrom": 0.097, "dopants": {"B": {"effective_coordination_number": 2.81, "oxygen_bond_angstrom": 1.353, "share_of_its_oxygens_on_Si": 0.25, "share_of_its_oxygens_on_Hf": 0.56}, "Ti": {"effective_coordination_number": 4.12, "oxygen_bond_angstrom": 1.852, "share_of_its_oxygens_on_Si": 0.44, "share_of_its_oxygens_on_Hf": 0.56}}, "Si_O_Si_bridges": 43, "oxygens_on_one_Si": 10, "O_O_bonds": 0}, "structure_from_the_learned_potentials": {"cell_angstrom": [10.5, 10.5, 29.0], "elements": "Si O O O O O O O O O Si O Si O O Si Si Si O O O O Si O O O O O Si O O Si O O O Si Si O O O O O O O O Si O Si O O Si Si Si O Si Si Si Si O O Si O O Si O O O Si O O Si O O O Hf Hf Hf O O Hf Hf O O O O Hf O O O Hf O O Hf O O O Hf O O Hf Hf Hf O Hf O O O O Hf O Hf O O O Hf Hf O O O O Hf O Hf O Hf O O O O Hf O O O O O O O Hf O O O O Hf Hf O O B O B B O O Ti B O O B Ti B O O O O O O", "tags": "101111111000101100001001001001001111110001001000101111111000110011000111211211111111222211121212121221211221222221112122212122121222112111211222111111111111111111111", "positions_angstrom": [[7.636, 4.17, 13.157], [1.604, 3.578, 8.887], [8.843, 1.69, 9.935], [8.284, 3.682, 11.747], [5.049, 9.172, 13.613], [8.261, 9.674, 10.086], [4.808, 1.265, 13.379], [6.848, 5.534, 12.783], [3.733, 9.946, 16.296], [5.848, 6.997, 9.25], [1.526, 3.075, 7.354], [8.261, 9.441, 5.623], [5.048, 2.746, 14.054], [1.726, 1.472, 7.289], [6.971, 8.051, 11.726], [9.557, 0.194, 13.504], [8.939, 3.014, 6.269], [4.393, 4.19, 7.296], [9.164, 0.213, 7.746], [5.529, 4.785, 6.238], [4.49, 1.747, 10.67], [5.599, 0.946, 6.452], [9.341, 0.075, 6.128], [0.647, 0.119, 13.702], [7.541, 5.536, 7.807], [2.897, 3.779, 6.69], [4.21, 3.964, 13.274], [0.413, 10.182, 5.866], [8.28, 0.438, 9.066], [0.465, 5.372, 10.495], [4.138, 5.215, 8.529], [7.196, 8.347, 6.255], [0.649, 6.818, 8.284], [6.805, 0.11, 12.13], [0.206, 2.894, 11.086], [9.199, 2.421, 11.321], [1.601, 8.029, 8.938], [4.215, 5.878, 11.13], [1.435, 9.415, 8.106], [3.192, 10.084, 6.218], [8.231, 4.339, 5.566], [9.227, 1.479, 12.602], [5.116, 2.912, 7.992], [6.744, 0.899, 8.781], [8.708, 6.721, 9.746], [7.1, 5.345, 6.248], [7.702, 2.66, 7.293], [7.386, 6.855, 8.751], [2.48, 0.726, 10.109], [7.171, 6.848, 5.567], [1.18, 3.93, 10.379], [4.333, 6.423, 9.576], [2.91, 1.921, 11.221], [6.583, 3.066, 13.69], [4.084, 0.277, 9.924], [7.808, 9.427, 11.626], [5.26, 10.425, 12.575], [1.708, 10.411, 6.85], [7.702, 8.119, 7.785], [9.097, 1.572, 5.477], [3.824, 5.42, 12.667], [2.202, 5.621, 12.855], [4.488, 10.1, 8.447], [6.295, 1.896, 7.59], [0.661, 8.008, 10.315], [2.328, 1.451, 12.664], [5.653, 8.899, 6.273], [4.717, 10.113, 6.838], [10.487, 3.394, 6.78], [2.579, 3.521, 11.122], [10.336, 6.679, 9.74], [3.152, 7.544, 9.251], [4.821, 5.93, 23.522], [0.692, 6.832, 16.779], [3.823, 8.253, 14.953], [6.26, 9.433, 21.996], [10.44, 2.379, 18.061], [4.441, 6.635, 13.619], [7.239, 9.445, 17.102], [7.578, 0.854, 19.355], [5.279, 9.398, 17.774], [6.405, 5.226, 15.81], [6.492, 2.509, 19.917], [6.516, 5.773, 19.801], [2.379, 5.932, 23.471], [1.01, 2.432, 21.991], [10.072, 9.432, 23.522], [5.145, 0.683, 21.704], [4.139, 4.73, 18.155], [5.679, 5.959, 17.596], [0.928, 9.73, 19.681], [10.394, 7.682, 21.708], [5.143, 2.688, 17.64], [5.146, 7.681, 21.709], [4.745, 2.684, 15.665], [10.395, 4.183, 21.706], [8.337, 8.223, 16.14], [2.379, 2.432, 23.464], [7.916, 6.719, 17.412], [8.926, 4.181, 23.099], [6.263, 2.432, 22.001], [7.882, 4.222, 19.467], [10.072, 5.932, 23.522], [7.707, 7.585, 19.398], [5.973, 0.908, 17.987], [5.145, 4.181, 21.708], [2.421, 0.68, 21.509], [9.228, 4.251, 17.563], [1.011, 5.933, 21.996], [2.38, 9.436, 23.469], [3.673, 4.18, 23.097], [7.63, 2.435, 23.478], [7.673, 4.178, 21.515], [9.571, 0.312, 18.633], [2.568, 4.082, 19.349], [0.05, 5.779, 18.283], [7.673, 0.687, 21.515], [1.381, 5.746, 19.772], [7.672, 7.682, 21.514], [4.82, 9.431, 23.52], [3.673, 0.68, 23.094], [4.797, 7.548, 16.46], [6.26, 5.931, 21.998], [2.012, 0.789, 17.36], [3.674, 7.68, 23.098], [7.63, 9.435, 23.469], [9.536, 8.449, 18.879], [2.423, 4.184, 21.51], [6.894, 9.519, 19.851], [8.925, 7.681, 23.098], [10.074, 2.43, 23.519], [10.394, 0.681, 21.704], [1.193, 4.035, 17.877], [1.917, 8.006, 15.113], [4.821, 2.429, 23.523], [3.675, 2.307, 18.969], [3.967, 9.826, 19.18], [2.538, 0.571, 19.379], [7.63, 5.933, 23.471], [8.968, 2.499, 19.412], [9.076, 5.89, 19.674], [2.423, 7.682, 21.514], [1.01, 9.432, 21.994], [8.926, 0.681, 23.099], [2.444, 0.894, 14.973], [8.635, 4.368, 14.436], [0.76, 7.838, 15.849], [5.762, 7.684, 18.667], [1.026, 6.09, 13.147], [8.793, 1.504, 15.728], [10.021, 1.801, 16.226], [10.213, 8.691, 15.735], [7.863, 4.179, 16.099], [2.666, 0.389, 16.225], [6.662, 4.011, 17.846], [8.667, 0.413, 14.863], [10.186, 9.64, 19.049], [6.347, 7.197, 13.196], [1.793, 0.841, 13.772], [9.045, 9.401, 12.677], [1.261, 2.354, 19.795], [7.316, 7.738, 14.539], [7.722, 2.289, 16.104], [4.497, 9.836, 11.206], [10.41, 6.492, 13.439]]}, "structure_after_r2SCAN": {"cell_angstrom": [10.5, 10.5, 29.0], "elements": "Si O O O O O O O O O Si O Si O O Si Si Si O O O O Si O O O O O Si O O Si O O O Si Si O O O O O O O O Si O Si O O Si Si Si O Si Si Si Si O O Si O O Si O O O Si O O Si O O O Hf Hf Hf O O Hf Hf O O O O Hf O O O Hf O O Hf O O O Hf O O Hf Hf Hf O Hf O O O O Hf O Hf O O O Hf Hf O O O O Hf O Hf O Hf O O O O Hf O O O O O O O Hf O O O O Hf Hf O O B O B B O O Ti B O O B Ti B O O O O O O", "tags": "101111111000101100001001001001001111110001001000101111111000110011000111211211111111222211121212121221211221222221112122212122121222112111211222111111111111111111111", "positions_angstrom": [[7.817, 4.112, 12.929], [1.604, 3.578, 8.887], [8.96, 1.653, 9.863], [8.426, 3.646, 11.505], [5.341, 9.094, 13.491], [8.339, 9.617, 9.976], [4.995, 1.203, 13.249], [7.022, 5.468, 12.572], [4.074, 9.848, 16.159], [5.848, 6.997, 9.25], [1.526, 3.075, 7.354], [8.261, 9.441, 5.623], [5.288, 2.678, 13.9], [1.726, 1.472, 7.289], [7.108, 7.987, 11.586], [9.778, 0.093, 13.304], [8.939, 3.014, 6.269], [4.393, 4.19, 7.296], [9.164, 0.213, 7.746], [5.529, 4.785, 6.238], [4.58, 1.781, 10.569], [5.599, 0.946, 6.452], [9.341, 0.075, 6.128], [0.873, 0.04, 13.39], [7.541, 5.536, 7.807], [2.897, 3.779, 6.69], [4.4, 3.9, 13.184], [0.413, 10.182, 5.866], [8.28, 0.438, 9.066], [0.494, 5.37, 10.51], [4.138, 5.215, 8.529], [7.196, 8.347, 6.255], [0.674, 6.803, 8.277], [6.988, 0.059, 12.007], [0.366, 2.832, 11.081], [9.349, 2.363, 11.236], [1.608, 8.027, 8.932], [4.268, 5.874, 11.101], [1.435, 9.415, 8.106], [3.192, 10.084, 6.218], [8.231, 4.339, 5.566], [9.336, 1.426, 12.52], [5.116, 2.912, 7.992], [6.744, 0.899, 8.781], [8.735, 6.696, 9.716], [7.1, 5.345, 6.248], [7.702, 2.66, 7.293], [7.386, 6.855, 8.751], [2.547, 0.754, 10.104], [7.171, 6.848, 5.567], [1.246, 3.95, 10.382], [4.341, 6.428, 9.561], [3.022, 1.993, 11.146], [6.794, 2.984, 13.444], [4.138, 0.293, 9.907], [7.956, 9.35, 11.516], [5.456, 10.369, 12.475], [1.708, 10.411, 6.85], [7.702, 8.119, 7.785], [9.097, 1.572, 5.477], [3.98, 5.366, 12.635], [2.367, 5.544, 12.916], [4.488, 10.1, 8.447], [6.295, 1.896, 7.59], [0.67, 8.0, 10.305], [2.51, 1.576, 12.617], [5.653, 8.899, 6.273], [4.717, 10.113, 6.838], [10.487, 3.394, 6.78], [2.695, 3.596, 11.051], [10.36, 6.666, 9.731], [3.156, 7.543, 9.247], [5.404, 5.677, 23.16], [1.05, 6.633, 16.375], [4.16, 8.187, 14.836], [6.842, 9.18, 21.634], [11.02, 2.103, 17.656], [4.682, 6.549, 13.55], [7.799, 9.151, 16.966], [8.153, 0.577, 18.978], [5.781, 9.17, 17.558], [6.793, 5.092, 15.502], [7.053, 2.26, 19.516], [7.088, 5.536, 19.463], [2.962, 5.679, 23.109], [1.592, 2.179, 21.628], [10.654, 9.178, 23.16], [5.728, 0.43, 21.342], [4.656, 4.509, 17.908], [6.134, 5.767, 17.337], [1.489, 9.455, 19.318], [10.976, 7.429, 21.346], [5.719, 2.461, 17.413], [5.729, 7.428, 21.347], [5.081, 2.564, 15.508], [10.978, 3.93, 21.344], [8.829, 8.021, 15.862], [2.962, 2.179, 23.102], [8.399, 6.452, 17.056], [9.508, 3.927, 22.737], [6.845, 2.178, 21.639], [8.459, 3.977, 19.106], [10.654, 5.678, 23.16], [8.262, 7.346, 19.053], [6.509, 0.651, 17.637], [5.728, 3.927, 21.346], [3.003, 0.426, 21.147], [9.742, 4.061, 17.217], [1.593, 5.679, 21.634], [2.962, 9.182, 23.107], [4.256, 3.926, 22.735], [8.213, 2.181, 23.116], [8.256, 3.924, 21.153], [10.129, 0.026, 18.271], [3.075, 3.839, 19.006], [0.571, 5.546, 17.926], [8.255, 0.434, 21.153], [1.928, 5.506, 19.402], [8.255, 7.428, 21.152], [5.403, 9.178, 23.158], [4.256, 0.427, 22.732], [5.183, 7.421, 16.282], [6.842, 5.677, 21.636], [2.302, 0.701, 17.116], [4.257, 7.427, 22.736], [8.212, 9.182, 23.107], [10.116, 8.155, 18.507], [3.006, 3.93, 21.148], [7.429, 9.28, 19.53], [9.507, 7.428, 22.736], [10.656, 2.177, 23.157], [10.976, 0.428, 21.342], [1.722, 3.791, 17.508], [2.277, 7.899, 14.797], [5.403, 2.176, 23.161], [4.209, 2.048, 18.649], [4.502, 9.602, 18.956], [3.066, 0.349, 19.073], [8.213, 5.68, 23.109], [9.522, 2.235, 18.986], [9.638, 5.649, 19.335], [3.005, 7.428, 21.152], [1.593, 9.179, 21.632], [9.508, 0.428, 22.737], [2.698, 0.62, 14.748], [8.935, 4.261, 14.101], [1.142, 7.73, 15.555], [6.292, 7.457, 18.414], [1.227, 6.085, 13.206], [9.117, 1.376, 15.452], [10.386, 1.665, 15.842], [10.671, 8.668, 15.54], [8.305, 4.121, 15.823], [2.988, 0.24, 16.014], [7.171, 3.874, 17.532], [8.927, 0.211, 14.697], [10.755, 9.356, 18.675], [6.571, 7.115, 13.073], [2.001, 0.761, 13.587], [9.258, 9.312, 12.469], [1.795, 2.122, 19.467], [7.647, 7.665, 14.325], [8.088, 2.211, 15.801], [4.612, 9.841, 11.148], [10.62, 6.515, 13.5]]}, "run_times": ["melt and quench of 2 cells with the learned potential PET-MAD, 64 runs (165 atoms): 2,406 to 5,073 s each on 4 vCPUs (AMD EPYC, Intel Xeon).", "r²SCAN relaxation, 128 runs (165 atoms): 118 to 1,093 s each on 16 vCPUs (AMD EPYC, Intel Xeon).", "HSE06 single point, 4 runs (165 atoms): 463 to 652 s each on 16 vCPUs (AMD EPYC, Intel Xeon)."]}